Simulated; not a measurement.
{"formula": "AlPO4", "space_group": "P3_121", "property": "piezoelectric response", "method": {"name": "r²SCAN, from the Berry phases and stresses of strained cells, the Born charges and the vibrations at Γ, at 0 K", "program": "dft", "known_error": "In our tests of r²SCAN on three crystals like wurtzite, d₃₃ was 2 to 20% from the measured one, and a soft crystal's coefficients, or those whose electrons' and atoms' parts largely cancel, can be much further off."}, "notes": ["The coefficients are the independent ones of one domain, in Voigt's notation, with x along a and y in the plane of a and b. e is for a held strain, and d for a free crystal.", "The remaining notes are on the crystal's structure and ground state.", "The gap in r²SCAN is typically 20 to 30% too narrow, by our tests."], "values": {"largest_longitudinal_e_C_per_m2": 0.16, "largest_longitudinal_d_pC_per_N": 3.1, "largest_shear_d_pC_per_N": 6.3, "size_of_hydrostatic_d_pC_per_N": 0.0, "largest_longitudinal_g_mV_m_per_N": 76.7, "largest_thickness_coupling_k2_percent": 1.0, "largest_shear_thickness_coupling_k2_percent": 2.4, "largest_clamped_film_e31f_C_per_m2": 0.19, "largest_harvesting_figure_GPa": 0.9, "e_C_per_m2": {"e11": 0.16, "e14": 0.03}, "d_pC_per_N": {"d11": 3.1, "d14": -1.1}, "elastic_constants_GPa": {"C11": 67.7, "C12": 10.7, "C13": 13.3, "C33": 88.6, "C44": 44.0, "C14": 13.1}}, "measured": ["Measured: C11 64 GPa (berlinite, 298 K, constant electric field).", "Measured: C11 67 GPa (berlinite, single crystal, approximately constant field).", "Measured: C12 7.2 GPa (berlinite, single crystal).", "Measured: C12 10.5 GPa (berlinite, single crystal).", "Measured: C12 7.2 GPa (berlinite, 298 K, constant electric field).", "Measured: C13 9.6 GPa (berlinite, 298 K, constant electric field).", "Measured: C13 14.6 GPa (experiment quoted from Sidek et al.).", "Measured: C13 13.1 GPa (berlinite, single crystal, approximately constant field).", "Measured: C33 85.8 GPa (experiment quoted from Chang).", "Measured: C33 87.2 GPa (berlinite, single crystal, approximately constant field).", "Measured: C33 85.8 GPa (berlinite, single crystal).", "Measured: C44 43.2 GPa (berlinite, single crystal).", "Measured: C44 43.1 GPa (experiment quoted from Sidek et al.).", "Measured: C44 43.2 GPa (experiment quoted from Chang).", "Measured: piezoelectric coefficient d14 1.5 pC/N (sign undetermined).", "Measured: piezoelectric coefficient d14 1.55 pC/N (berlinite, single crystal).", "Measured: piezoelectric coefficient d14 1.3 pC/N (berlinite, single crystal).", "Measured: piezoelectric coefficient e14 0.13 C/m² (berlinite, single crystal).", "Measured: piezoelectric coefficient e14 0.12 C/m² (berlinite, single crystal)."], "structure": {"cell": {"a": 4.952, "c": 10.972}, "sites": [["Al", "3a", 0.4658, 0, "1/3"], ["P", "3b", 0.4659, 0, "5/6"], ["O", "6c", 0.1229, 0.7069, 0.2694], ["O", "6c", 0.1557, 0.7413, 0.7833]], "relaxed_in": "r²SCAN", "starting_structure": "a measured one from the Crystallography Open Database"}, "ground_state": {"method": "r²SCAN", "program": "dft", "energy_above_hull_meV_per_atom": 0, "magnetic_order": "none"}, "notes_on_the_results": {"notes": ["The longitudinal e is largest in size along a, at +0.16 C/m². Of that, −0.14 comes from the electrons with the atoms held, and +0.30 from the atoms' shifts, to which the vibration at 1098 cm⁻¹ (68% O and 31% P, by kinetic energy) gives +0.17.", "A plate's most nearly longitudinal thickness vibration has a coupling k² of up to 1.0%, with the plate's normal along a. Along it, the static permittivity with the cell held is 4.5, and the stiffness against stretching is 68 GPa. A shear thickness vibration's k² is up to 2.4%, with the normal along (x, y, z) = (0.00, −0.99, 0.11). Its motion is along (x, y, z) = (1.00, 0.00, 0.00), with an e of 0.16 C/m² in size and a stiffness at zero field of 25.8 GPa. The static permittivity along that normal is 4.5.", "In a film that its substrate holds in the plane, the transverse coefficient e₃₁,f, which is the charge on its faces for a stretch in the plane, is up to 0.19 C/m² in size, with the film's normal along a. With that normal, e₃₁,f is −0.19 C/m² for a stretch along (x, y, z) = (0.00, 1.00, 0.00), against −0.03 for one across that. Of the −0.19, +0.17 comes from the electrons with the atoms held, and −0.36 from the atoms' shifts, to which the vibration at 1098 cm⁻¹ (68% O and 31% P, by kinetic energy) gives −0.20. The harvesting figure e₃₁,f²/ε is up to 0.9 GPa, with the normal along a, where the film's relative permittivity is 4.5.", "In size, the largest longitudinal d is 3.1 pC/N, along a. The largest voltage coefficient g of a plate with electrodes on its faces, which is d over the free crystal's permittivity, both along its normal, is 76.7 mV m/N, along a. The largest shear coefficient of any cut is 6.3 pC/N in size, with the field along (x, y, z) = (0.00, −1.00, 0.09), and the shear in a plane that contains the field. The crystal isn't polar, so an equal pressure on all sides gives no polarisation."]}, "run_times": {"this_property": ["r²SCAN DFPT Γ-point phonons, permittivity and Born charges with their ground state (18 atoms, 75 k-points, further k-points of its own for the field's response): 34 s on 16 vCPUs (AMD EPYC).", "r²SCAN single point with Berry-phase polarisation, 5 runs (18 atoms, 75 k-points): 23 to 37 s each on 4 vCPUs (AMD EPYC), summing to 2.7 min.", "Together these used 20 vCPU-minutes."]}}